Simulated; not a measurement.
{"formula": "HfMn6Sn6", "space_group": "P6/mmm", "property": "magnetic ground state among collinear orders", "method": {"name": "r²SCAN", "program": "dft", "known_error": "On metals of V to Ni other than oxides and halides in our tests, it told rightly whether a magnet has a net moment or is an antiferromagnet in 82 of 96, made strong magnets' net moments 14% too large on average, and gave moments to 13 of 22 that have no magnetic order. Its competing phases and elements may have used one too. Put on one zero, their energies agreed within 0.13 meV per atom in nine of ten, but about one magnetic run in fifty ended in another state."}, "notes": ["The moments are spins alone, and a site's is that within a sphere whose radius is about 0.4 of its atom's shortest bond.", "A label such as Sn2 counts that element's sites, in the structure's order.", "The values with spin–orbit coupling rest on a further run, with no atom moved and the spins started along c. All the others leave it out.", "r²SCAN can give a metal moments that are too large, or that the real one lacks, and can choose the wrong order.", "r²SCAN's large moments on Mn made several metals' volumes over 5% too large in our tests."], "caution": "Some of these results are doubtful; see the notes after them.", "values": {"magnetic_order": "antiferromagnetic", "kind_of_order_is_decided_in_this_method": true, "net_moment_μB_per_formula_unit": 0.0, "site_moments_μB": {"Mn": [3.59, -3.59], "Sn2": [0.11, -0.11], "Sn3": [0.15, -0.15]}, "with_spin_orbit": {"sizes_of_spin_moments_μB": {"Mn": 3.55, "Sn": {"from": 0.0, "to": 0.15}}}, "without_it_on_the_same_k_points": {"sizes_of_spin_moments_μB": {"Mn": 3.55, "Sn": {"from": 0.0, "to": 0.15}}}, "list_of_orders": [{"order": "the ground state's order (spins opposed in none of the Mn–Mn pairs at 2.78 Å, all at 4.48 Å and none at 4.63 Å)", "energy_meV_per_magnetic_atom": -29}, {"order": "parallel spins", "energy_meV_per_magnetic_atom": 0}, {"order": "spins opposed in none of the Mn–Mn pairs at 2.78 Å, all at 4.48 Å and all at 4.63 Å", "energy_meV_per_magnetic_atom": 7.2}, {"order": "spins opposed in none of the Mn–Mn pairs at 2.78 Å, none at 4.48 Å and all at 4.63 Å", "energy_meV_per_magnetic_atom": 24}]}, "structure": {"cell": {"a": 5.544, "c": 9.123}, "sites": [["Hf", "1a", 0, 0, 0], ["Mn", "6i", 0.5, 0, 0.2449], ["Sn", "2c", "1/3", "2/3", 0], ["Sn", "2d", "1/3", "2/3", 0.5], ["Sn", "2e", 0, 0, 0.3279]], "relaxed_in": "r²SCAN", "starting_structure": "a calculated one from the Materials Project"}, "measured": ["The measured ordered moment of its Mn atoms is 2.18 μB, at 2 K, by neutron diffraction (Mazet et al., Journal of Alloys and Compounds, 1999). The order that was measured isn't listed here, so this moment says nothing for or against the calculated order.", "An ordered moment that is measured by neutrons includes the orbital part, and in an antiferromagnet is lowered by zero-point fluctuations of the spins, while a calculated one is the spin within a sphere."], "ground_state": {"method": "r²SCAN", "program": "dft", "energy_above_hull_meV_per_atom": 13}, "notes_on_the_results": {"notes": ["By their coarse meshes of k-points, the list's energies can be several meV off.", "Spins are parallel out to 2.77 Å, and opposed in all of the Mn–Mn pairs at 4.47 Å and in none at 4.65 Å. The spins form (001) layers 4.5 to 4.7 Å apart, two up and two down.", "This is the lowest state found from 13 collinear starts. The list's distances and energies, per Mn, are from rougher runs with fewer k-points, on the structure relaxed from parallel spins. With the two compared states relaxed and with the full k-points, this state lies 30 meV per Mn below parallel spins. The list leaves out further states, from +30 up."]}}